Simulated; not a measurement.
{"formula": "Ca6MnO8", "space_group": "Fm-3m", "property": "relaxed structure and formation energy", "method": {"name": "r²SCAN+U (U = 1.7 eV on Mn)", "program": "dft", "known_error": "On oxides and halides with a U in our tests, it missed measured formation enthalpies by 0.03 eV per atom and volumes by 1% on average. Its competing phases and elements may have used any of our builds. Put on one zero, their energies agreed within 0.13 meV per atom in nine of ten, but about one magnetic run in fifty ended in another state."}, "notes": ["A learned potential took the relaxation's first steps, and DFT finished it. No distortion of lower symmetry was looked for, except any that an order of spins or orbitals brings, so the crystal may be unstable against one.", "The hull is built from a list of measured and predicted phases of these elements, in the same method. Most of those were relaxed by a learned potential and then loosely by DFT, which in a few left the potential's cell as it was.", "The energies of the metals with a U, and of O₂, F₂ and Cl₂, each have a shift that is fitted to measured formation enthalpies.", "A label such as O1 counts that element's sites, in the structure's order.", "The formation energy is relative to fcc Ca, Mn's fitted energy and O₂'s fitted energy.", "Our list of phases has no other structure of this formula, so none was compared.", "Its gap is called direct or indirect in the zone of the magnetic cell, which is twice as large as the crystal's primitive cell and folds its bands.", "In our tests on oxides, the gap in r²SCAN with a U missed measured ones by 0.5 eV on average, and was about as often too wide as too narrow.", "r²SCAN+U can choose the wrong magnetic order, or give one to a crystal that really has none."], "structure": {"cell": {"a": 9.379}, "sites": [["Ca", "24d", 0, 0.25, 0.25], ["Mn", "4a", 0, 0, 0], ["O", "8c", 0.25, 0.25, 0.25], ["O", "24e", 0.2106, 0, 0]], "relaxed_in": "r²SCAN+U (U = 1.7 eV on Mn)", "before_relaxation": {"source": "a calculated one, made by putting other elements into a structure from the Materials Project or the Crystallography Open Database and relaxing it with the learned potential PET-OMat", "space_group": "Fm-3m", "cell": {"a": 9.475}, "sites": [["Ca", "24d", 0, 0.25, 0.25], ["Mn", "4a", 0, 0, 0], ["O", "8c", 0.25, 0.25, 0.25], ["O", "24e", 0.2119, 0, 0]]}}, "values": {"formation_energy_eV_per_atom": -3.036, "energy_above_hull_meV_per_atom": 19, "band_gap_eV": 2.63, "gap_is_direct": true, "least_direct_gap_eV": 2.63, "density_g_per_cm3": 3.41, "volume_Å3_per_atom": 13.75, "magnetic_order": "antiferromagnetic", "kind_of_order_is_decided_in_this_method": true, "net_moment_μB_per_formula_unit": 0.0, "dimensions_of_bonding": 3, "is_polar": false, "nearest_neighbours_Å": {"Mn–O": 1.97, "Ca–O": 2.34}, "neighbours": {"Ca": "6 O (2 at 2.34 and 4 at 2.37 Å) [CaO₆ octahedron, angles 72 to 108°]", "Mn": "6 O at 1.97 Å [MnO₆ octahedron]", "O1": "6 Ca at 2.34 Å", "O2": "1 Mn at 1.97 Å and 4 Ca at 2.37 Å"}, "shortest_distances_of_other_pairs_Å": {"Ca–Ca": 3.32, "Ca–Mn": 3.32}, "lowest_mixture_of_other_formulas": [{"formula": "CaO", "space_group": "Fm-3m", "share_of_atoms": 0.533, "formation_energy_eV_per_atom": -3.293, "structure_is_from": "the Materials Project"}, {"formula": "Ca2MnO4", "space_group": "I4_1/acd", "share_of_atoms": 0.467, "formation_energy_eV_per_atom": -2.784, "structure_is_from": "the Materials Project"}], "energy_above_that_mixture_meV_per_atom": 19}, "notes_on_the_results": {"notes": ["The lowest orders that were compared lie within 1 meV per magnetic atom of each other, so in this method the crystal would order only below about 10 K, if at all, unless other pairs of spins couple more strongly.", "Through its 6 O, Ca shares edges with 8 Ca and 2 Mn, and corners with 6 Ca (Ca–O–Ca 162 to 180°). Through its 6 O, Mn shares edges with 12 Ca.", "The relaxed crystal is itself among the listed phases, one built by analogy with a form of Mg₆MnO₈.", "Occupations of the d shells' natural orbitals, out of 1 for each spin, with U = 1.7 eV on Mn: Mn, majority 1.00 × 3, 0.51 × 2 and minority 0.31 × 2, 0.12 × 3."]}, "run_times": {"relaxation_and_ground_state": ["The learned potential PET-OMat, first guess at the structure, which DFT may not use (15 atoms): 6 s on 4 vCPUs (Intel Xeon).", "r²SCAN+U single point, 5 runs (spin-polarised): from 10 s (15 atoms, 4×4×4 k-mesh, light settings) to 19 s (30 atoms, 32 k-points, light settings) on 4 vCPUs (AMD EPYC), summing to 69 s.", "r²SCAN+U single point (30 atoms, 108 k-points, spin-polarised): 19 s on 16 vCPUs (AMD EPYC).", "r²SCAN+U relaxation (15 atoms, 4×4×4 k-mesh, spin-polarised, 5 steps): 15 s on 4 vCPUs (AMD EPYC).", "r²SCAN+U single point (15 atoms, 4×4×4 k-mesh, light settings): 6 s on 4 vCPUs (AMD EPYC).", "r²SCAN+U single point with band energies, 2 runs (30 atoms, 108 k-points, spin-polarised): 26 s (bands at 11 k-points) and 30 s (bands at 42 k-points) on 16 vCPUs (AMD EPYC).", "Together these used 26 vCPU-minutes."]}}